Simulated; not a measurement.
{"title": "A matched pair for the selective deposition of HfO₂: HfCl₄, with phenol as the inhibitor, on W(110) and on Si₃N₄", "precursor": "HfCl₄ [hafnium tetrachloride]", "inhibitor": "phenol", "series": ["Selective deposition: HfCl₄ [hafnium tetrachloride], after each inhibitor, on two surfaces. The first is bare W(110), and the second is amorphous Si₃N₄ with 4.3 NH₂ and 4.3 NH per nm²"], "method": "Plane-wave PAW DFT, on periodic slabs. Learned potentials quenched any glass and proposed the poses and paths, and r²SCAN+rVV10 refined the lowest, so it gives the structures, bond lengths and charges. The other functionals' energies are single points on those structures, with hybrids only where the slab has a gap. A lower pose or path may exist, and only a few sorts of first reaction were searched. On a layer those were up to three sorts at what is left of the surface, and one attack on the inhibitor.", "known_errors": "Such calculations failed our test of whether they predict a measured selectivity. A kinetic rule, which we fixed beforehand, turned their energies into a call of growth on one surface, on the other, or with no selectivity. It was right for 22 of 50 published cases (44%), where always saying “no selectivity” is right for 25. Of the 25 selective cases it got 6 and had 3 backwards, and it called 9 of the other 25 selective. Where all the functionals agreed it was right for 19 of 38. On 24 further cases it got 11, as does that same guess. This tests the slabs, the energies and that rule together, and says nothing of any one energy's accuracy. The simpler comparisons of rates that are given here weren't tested themselves, and neither they nor the methods' agreement should be read as a forecast of whether or where a film grows. Each surface is one small, ideal patch, which is taken to stay as it is. A rate is that of the most reactive site that was found, however scarce, so a face with few such sites can seem as reactive as one with many. Steps, grain boundaries, dirt, later reactions, the precursor's decomposition in the gas and the growth of nuclei are left out, so a ratio of first steps' rates isn't a film's selectivity. This method's transition states missed our check against measurements: r²SCAN+rVV10 put 18 of 19, mostly of small molecules on silicon and metals, lower against the gas than experiments do, and was off by 0.38 eV on average (76% of their mean size, or 3.7 decades in a rate at 250 °C), and rev-vdW-DF2 by 0.30 eV (59%). A second check judged r²SCAN+rVV10's mean errors by pass marks that we fixed beforehand. Its measurements are mostly of small molecules, and its desorptions mostly of weakly bound ones, near 200 K. The 55 free-energy barriers to desorption from metals were 22% off, mostly too high, which passes, but is no better than guessing one value for all (rev-vdW-DF2 was 30% off, mostly too low, and misses). Without Au and Ag r²SCAN+rVV10's error is 32%, which would miss. The 31 on bare oxides and graphite were 18% off, which passes (rev-vdW-DF2 was 29% off, and misses). The 20 prefactors of desorption were 1.5 decades off, mostly too high, which only just passes, but is no better than guessing one value for all. The 16 free-energy barriers to a first reaction on metals were 26% off, mostly too low, which misses (rev-vdW-DF2 was 26% off, mostly too low, and misses). The 14 free-energy barriers to a layer's decomposition on metals were 51% off, mostly too high, which misses, and is no better than guessing one value for all (rev-vdW-DF2 was 50% off, and misses). The worst was four times too high, in a perfect layer that left its fragments no free site, and 3 more layers gave no value. The 10 chances that a precursor reacts at a collision were 4.2 decades off, too high in 8, which misses, and is no better than guessing one value for all (rev-vdW-DF2 was 4.0 decades off, too high in 8, and misses). About half of those references are our estimates from the dose that saturates a face, whereas the calculation is for its best site. The 12 chances that H₂ or CH₄ reacts at a collision with a metal were 1.6 decades off, too high in 12, which passes (rev-vdW-DF2 was 1.0 decades off, too high in 10, and passes). The 43 full layers' densities were 27% off, which misses. On metals the outcome was right for 42 of 43 molecules that react on heating, and 18 of 27 that leave whole, which misses. Another 5 of its slowest cases hadn't ended. No rate was checked for a precursor of Mo, Ru or Hf, on a native oxide, or for any precursor on a layer. The Si₃N₄ slab isn't in its lowest form. The values here count from the slab as it was prepared, unless they say otherwise.", "definitions": "Energies are electronic ones, in eV, with no zero-point term. A binding energy, a top and a reaction energy count from the surface and the molecule apart, and are negative where they lie lower. A reaction's top is its highest saddle, or what stands in for one, and its products may lie higher still. Its barrier is that top above the whole molecule's bound state, as it's given. No barrier was searched between that state and the gas or a path's start, so the desorption barrier is taken as the binding's size. A reaction's values are those of the site where its path was followed, and its product may lie lower at another. A table of the fastest reaction's rates takes each method's own fastest at each temperature. But on a layer each reaction's way in from the gas was followed too, and gives the top where it's the harder step. A star marks what is bound to the surface, and ·H a molecule or ligand that has taken up a hydrogen.", "rates": {"about": "Rates are by transition-state theory, from each named method's energies on r²SCAN+rVV10's structures, with a value for each temperature. The spread is the range of the methods' logarithms. rev-vdW-DF2 and optB88-vdW are close kin, so their agreement shows little. Gases are ideal, with their translation, rigid rotation, symmetry number and spin. Calculated vibrations are r²SCAN+rVV10's harmonic ones, of the whole molecule and of the surface's light atoms that it engages. A small imaginary one counts as real, and any under 50 cm⁻¹ is raised to that. Vibrations from the clean face are r²SCAN+rVV10's harmonic ones for the same sort of state without the inhibitor, so they leave out any entropy that crowding takes. Estimated vibrations come from a rule of ours, which turns a gas's rigid motions into soft vibrations and is fitted to calculated ones, so their prefactors are only typical ones. On 919 calculated states, most of them outside that fit, it misses the free energy's thermal part by 12% on average (about 13-fold in a rate at 280 °C), and by far more with bulky ligands, so it's shifted to match a like calculated state where there is one. Every site is taken to cover 0.2 nm², to match the calculated one, to ignore its neighbours and to trap each molecule that strikes it while it's empty. Desorption follows from that by detailed balance. “At once” marks a constant over kT/h, about 10¹³ s⁻¹, where this theory fails and no spread is given. A reaction's rate is how fast an unreacted site is converted for good, if that were its only reaction. A product can fall back until its by-product leaves, or until a further step uses it up, which is assumed to take a second. Only the time that a site spends unreacted is counted, so a rate can exceed that step's. A reaction with no barrier, whose product lies below the bound molecule, is taken straight from the gas, with no wait as that molecule, so its rate is an upper limit. An H atom that splits off an arriving molecule on a metal is assumed not to return. The rate includes the wait for a molecule, so it can't exceed the collisions, and methods that all reach that limit may still differ on the barrier. Tunnelling, other conformers and a weakly bound molecule's free gliding are left out, so the spread isn't the whole error. These are single steps on an ideal face, and not rates of growth.", "celsius": [150, 250, 350], "pressures_Pa": {"precursor": 10, "inhibitor": 100}}, "surfaces": {"W(110)": {"is": "bare W(110)", "work_function_eV": {"r²SCAN+rVV10": 4.99}}, "Si₃N₄": {"is": "amorphous Si₃N₄ with 4.3 NH₂ and 4.3 NH per nm²", "note": "This is one patch of 1.2 nm² of one glass, whose sites differ from each other and from other patches'. Its top has tetrahedra that share an edge, which may be unusually reactive.", "slab's_band_edges_from_the_vacuum_eV": {"r²SCAN+rVV10": {"highest_filled": -4.53, "lowest_empty": -0.76}, "HSE06-D3(BJ)": {"highest_filled": -5.15, "lowest_empty": -0.75}}}}, "precursor_on_the_clean_surfaces": {"W(110)": {"whole_molecule": {"held_by": "4 bonds between its Hf and the face's W and 3 bonds between its Cl and the face's W", "shortest_distances_Å": {"its Hf to the face's W": 2.76, "its Cl to the face's W": 2.51}, "its_most_stretched_bond": "Hf–Cl, by 10%", "bader_charge_of_the_bound_molecule_e": -0.65, "binding_energy_eV": {"r²SCAN+rVV10": -3.09, "rev-vdW-DF2": -2.74, "optB88-vdW": -2.7, "spread": "0.39 eV (13%)"}, "vibrations": "calculated", "desorption": {"log10_prefactor_per_second_at_250_C": 17.4, "log10_rate_constant_per_second": {"r²SCAN+rVV10": [-18.1, -11.3, -6.7], "rev-vdW-DF2": [-14.0, -8.0, -3.9], "optB88-vdW": [-13.5, -7.6, -3.6], "spread": [4.6, 3.7, 3.1]}}}, "fastest_reaction_by_r²SCAN+rVV10_at_250_C": {"equation": "HfCl₄ → HfCl₃* + Cl*", "doubts": ["Some of these results are doubtful; see the notes after them."], "sort": "scission of its Hf–Cl bond", "lengths_at_its_top_Å": {"Hf–Cl, parting": 3.27}, "bader_charge_of_the_gas's_atoms_at_its_end_e": -1.16, "reaction_energy_eV": {"rev-vdW-DF2": -2.66, "optB88-vdW": -2.48}, "vibrations": "calculated", "log10_prefactor_per_second_at_250_C": 12.2, "notes_on_the_results": {"doubts": ["By r²SCAN+rVV10 at 250 °C its product mostly falls back, so its rate rests on the assumed further step, and would be higher if that is quicker, as when its parts move apart on the metal or one of them desorbs."]}}}, "Si₃N₄": {"cell": "1.16 nm², 105 atoms before the gas, 1×1 k-points and 510 eV", "whole_molecule": {"held_by": "2 bonds between its Hf and the face's N and 1 hydrogen bond between its Cl and the face's H", "shortest_distances_Å": {"its Hf to the face's N": 2.32, "its Cl to the face's H": 2.37}, "its_most_stretched_bond": "Hf–Cl, by 7%", "bader_charge_of_the_bound_molecule_e": -0.2, "binding_energy_eV": {"r²SCAN+rVV10": -2.08, "rev-vdW-DF2": -1.84, "optB88-vdW": -2.03, "HSE06-D3(BJ)": -2.35, "ωB97M-V": -2.29, "spread": "0.51 eV (25%)"}, "vibrations": "calculated", "desorption": {"log10_prefactor_per_second_at_250_C": 17.7, "log10_rate_constant_per_second": {"r²SCAN+rVV10": [-5.6, -1.1, 1.9], "rev-vdW-DF2": [-2.8, 1.1, 3.8], "optB88-vdW": [-5.0, -0.7, 2.3], "HSE06-D3(BJ)": [-8.9, -3.8, -0.3], "ωB97M-V": [-8.2, -3.2, 0.1], "spread": [6.1, 4.9, 4.1]}}}, "fastest_reaction_by_r²SCAN+rVV10_at_250_C": {"equation": "N–H* + HfCl₄ → N–HfCl₃* + HCl", "sort": "exchange of its Cl with the face's N–H", "lengths_at_its_top_Å": {"N–H, parting": 1.52, "Hf–Cl, parting": 4.18, "Hf–N, forming": 2.13}, "reaction_energy_with_the_by_product_in_the_gas_eV": {"r²SCAN+rVV10": -0.81, "rev-vdW-DF2": -0.64, "optB88-vdW": -0.76, "HSE06-D3(BJ)": -1.02, "ωB97M-V": -0.99, "spread": "0.38 eV (47%)"}, "desorption_barrier_of_the_by_product_eV": {"r²SCAN+rVV10": 0.48, "rev-vdW-DF2": 0.44, "optB88-vdW": 0.48, "HSE06-D3(BJ)": 0.49, "ωB97M-V": 0.37, "spread": "0.12 eV (25%)"}, "vibrations": "calculated", "log10_prefactor_per_second_at_250_C": 12.0}}}, "inhibitor_on_the_clean_surfaces": {"W(110)": {"whole_molecule": {"held_by": "9 bonds between its C and the face's W and 1 bond between its O and the face's W", "shortest_distances_Å": {"its C to the face's W": 2.18, "its O to the face's W": 2.35}, "its_most_stretched_bond": "C–C, by 6%", "bader_charge_of_the_bound_molecule_e": -1.19, "binding_energy_eV": {"r²SCAN+rVV10": -3.15, "rev-vdW-DF2": -2.67, "optB88-vdW": -2.39, "spread": "0.76 eV (24%)"}, "vibrations": "calculated", "desorption": {"log10_prefactor_per_second_at_250_C": 19.0, "log10_rate_constant_per_second": {"r²SCAN+rVV10": [-19.0, -11.7, -6.8], "rev-vdW-DF2": [-13.3, -7.1, -3.0], "optB88-vdW": [-10.0, -4.4, -0.7], "spread": [9.0, 7.3, 6.1]}}}, "fastest_reaction_by_r²SCAN+rVV10_at_250_C": {"equation": "phenol → OPh* + H*, by O–H scission", "sort": "scission of its O–H bond", "lengths_at_its_top_Å": {"O–H, parting": 1.22}, "bader_charge_of_the_gas's_atoms_at_its_end_e": -1.88, "vibrations": "calculated", "log10_prefactor_per_second_at_250_C": 13.0}, "other_reactions": [{"equation": "phenol → C₆H₅O* + H*, by C–H scission"}]}, "Si₃N₄": {"cell": "1.16 nm², 105 atoms before the gas, 1×1 k-points and 540 eV", "whole_molecule": {"held_by": "1 hydrogen bond between its H and the face's N and 1 hydrogen bond between its O and the face's H", "shortest_distances_Å": {"its H to the face's N": 1.67, "its O to the face's H": 2.2}, "its_most_stretched_bond": "O–H, by 5%", "bader_charge_of_the_bound_molecule_e": -0.07, "binding_energy_eV": {"r²SCAN+rVV10": -1.11, "rev-vdW-DF2": -1.01, "optB88-vdW": -1.17, "HSE06-D3(BJ)": -1.19, "ωB97M-V": -1.09, "spread": "0.18 eV (16%)"}, "vibrations": "calculated", "desorption": {"log10_prefactor_per_second_at_250_C": 17.8, "log10_rate_constant_per_second": {"r²SCAN+rVV10": [5.7, 8.0, 9.6], "rev-vdW-DF2": [6.8, 8.9, 10.3], "optB88-vdW": [5.0, 7.5, 9.1], "HSE06-D3(BJ)": [4.8, 7.3, 8.9], "ωB97M-V": [5.9, 8.2, 9.7], "spread": [2.0, 1.6, 1.4]}}}, "fastest_reaction_by_r²SCAN+rVV10_at_250_C": {"equation": "phenol → OPh* + H*, by O–H scission, opening one of the face's Si–N bonds", "sort": "scission of its O–H bond", "lengths_at_its_top_Å": {"O–H, parting": 2.26, "N–Si, parting": 1.92, "H–N, forming": 1.02, "O–Si, forming": 2.34}, "bader_charge_of_the_gas's_atoms_at_its_end_e": -0.49, "vibrations": "calculated", "log10_prefactor_per_second_at_250_C": 12.7}, "other_reactions": [{"equation": "NH₂* + phenol → OPh* + NH₃", "r²SCAN+rVV10": {"reaction_energy_with_the_by_product_in_the_gas_eV": -0.73}}]}}, "inhibitor_layers": {"W(110)": {"form": "a layer of C₆H₅O from phenol, held by O–W and C–W bonds (phenol → C₆H₅O* + ½ H₂)", "molecules_in_the_cell": 4, "molecules_per_nm2": 2.7, "height_Å": 3.5, "bonds_to_the_face": {"O–W": {"for_each_molecule": 1.2, "mean_Å": 2.1}, "C–W": {"for_each_molecule": 6.8, "mean_Å": 2.42}}, "share_of_the_face_hidden_from_above": 0.88, "widest_opening_from_above_Å": 2.3, "widest_opening_with_one_missing_Å": 3.4, "energy_of_adding_the_first_eV": {"r²SCAN+rVV10": -3.42, "rev-vdW-DF2": -3.08, "optB88-vdW": -2.92, "spread": "0.50 eV (15%)"}}, "Si₃N₄": {"form": "a layer of C₆H₅O and H from phenol, held by O–Si bonds, in which each molecule has opened one of the face's own bonds (phenol → C₆H₅O* + H*)", "doubts": ["Some of these results are doubtful; see the notes after them."], "molecules_in_the_cell": 2, "molecules_per_nm2": 1.7, "height_Å": 4.6, "bonds_to_the_face": {"O–Si": {"for_each_molecule": 1.0, "mean_Å": 1.67}}, "share_of_the_face_hidden_from_above": 0.52, "widest_opening_from_above_Å": 4.8, "widest_opening_with_one_missing_Å": 8.1, "face's_protons_left_in_the_cell": {"N–H": 17}, "energy_of_adding_the_first_eV": {"r²SCAN+rVV10": -1.89, "rev-vdW-DF2": -1.61, "optB88-vdW": -1.81, "HSE06-D3(BJ)": -1.89, "ωB97M-V": -1.92, "spread": "0.31 eV (16%)"}, "notes_on_the_results": {"doubts": ["Its first molecule's energy is -1.89 eV in r²SCAN+rVV10, where the separate calculation of its reactions on the clean face gave -1.45, at another site or in another pose or cell."]}}}, "precursor_on_a_full_layer": {"W(110)": {"cell": "1.48 nm², with 132 atoms in the slab and its layer, 2×2 k-points and a cutoff of 540 eV", "whole_molecule": {"held_by": "bonding of its Hf to an inhibitor's O", "shortest_distances_Å": {"its Hf to an inhibitor's O": 2.13}, "height_of_its_Hf_above_the_undisturbed_layer's_highest_heavy_atom_Å": 0.6, "bader_charge_of_the_bound_molecule_e": -0.11, "binding_energy_eV": {"r²SCAN+rVV10": -0.82, "rev-vdW-DF2": -0.65, "optB88-vdW": -0.92, "spread": "0.27 eV (33%)"}, "vibrations": "estimated", "desorption": {"log10_prefactor_per_second_at_250_C": 17.8, "log10_rate_constant_per_second": {"r²SCAN+rVV10": [9.2, 10.9, 12.0], "rev-vdW-DF2": [11.3, 12.5, "at once"], "optB88-vdW": [8.1, 10.0, 11.2], "spread": [3.2, 2.5, null]}}}, "other_reactions": [{"equation": "HfCl₄ → HfCl₃* + Cl*", "doubts": ["Some of these results are doubtful; see the notes after them."], "r²SCAN+rVV10": {"reaction_energy_eV": -1.43}, "notes_on_the_results": {"doubts": ["No barrier was found.", "At 250 °C its product mostly falls back.", "That nothing hinders its way from the gas is the learned potential's finding alone."]}}]}, "Si₃N₄": {"note": "These take the layer as given, though r²SCAN+rVV10 doesn't show it to stay at 150 or 350 °C.", "cell": "1.16 nm², with 131 atoms in the slab and its layer, 1×1 k-points and a cutoff of 540 eV", "whole_molecule": {"held_by": "bonding of its Hf to the face's N and hydrogen bonding of its Cl to the face's H", "shortest_distances_Å": {"its Cl to the face's H": 2.18, "its Hf to the face's N": 2.34}, "height_of_its_Hf_above_the_undisturbed_layer's_highest_heavy_atom_Å": -2.1, "bader_charge_of_the_bound_molecule_e": -0.14, "binding_energy_eV": {"r²SCAN+rVV10": -1.96, "rev-vdW-DF2": -1.7, "optB88-vdW": -1.95, "HSE06-D3(BJ)": -2.23, "ωB97M-V": -2.1, "spread": "0.53 eV (27%)"}, "vibrations": "estimated", "desorption": {"log10_prefactor_per_second_at_250_C": 18.8, "log10_rate_constant_per_second": {"r²SCAN+rVV10": [-4.6, -0.1, 2.9], "rev-vdW-DF2": [-1.4, 2.4, 5.1], "optB88-vdW": [-4.5, 0.0, 3.0], "HSE06-D3(BJ)": [-7.8, -2.7, 0.7], "ωB97M-V": [-6.2, -1.4, 1.8], "spread": [6.4, 5.1, 4.4]}}}, "fastest_reaction_by_r²SCAN+rVV10_at_250_C": {"equation": "N–H* + HfCl₄ → N–HfCl₃* + HCl", "sort": "exchange of its Cl with the face's N–H", "lengths_at_its_top_Å": {"N–H, parting": 2.46, "Hf–Cl, parting": 4.42, "Hf–N, forming": 2.09}, "reaction_energy_with_the_by_product_in_the_gas_eV": {"r²SCAN+rVV10": -0.93, "rev-vdW-DF2": -0.74, "optB88-vdW": -0.92, "HSE06-D3(BJ)": -1.22, "ωB97M-V": -1.17, "spread": "0.48 eV (52%)"}, "desorption_barrier_of_the_by_product_eV": {"r²SCAN+rVV10": 1.09, "rev-vdW-DF2": 1.05, "optB88-vdW": 1.09, "HSE06-D3(BJ)": 1.13, "ωB97M-V": 0.99, "spread": "0.14 eV (13%)"}, "vibrations": "from the clean face and estimated", "log10_prefactor_per_second_at_250_C": 13.1}, "other_reactions": [{"equation": "[C₆H₅O]* + HfCl₄ → Cl* + [C₆H₅O]HfCl₃, where the inhibitor's group is in square brackets", "r²SCAN+rVV10": {"reaction_energy_with_the_by_product_in_the_gas_eV": 0.44}}]}}, "precursor_on_a_layer_with_one_molecule_missing": {"W(110)": {"cell": "1.48 nm², with 120 atoms in the slab and its layer, 2×2 k-points and a cutoff of 540 eV", "not_searched": ["No further reaction was searched, since in the learned potential the precursor reacts freely with the face itself."], "whole_molecule": {"held_by": "bonding of its Hf to the face's W and bonding of its Cl to the face's W", "shortest_distances_Å": {"its Hf to the face's W": 2.89}, "height_of_its_Hf_above_the_undisturbed_layer's_highest_heavy_atom_Å": 0.2, "bader_charge_of_the_bound_molecule_e": -0.64, "binding_energy_eV": {"r²SCAN+rVV10": -2.73, "rev-vdW-DF2": -2.3, "optB88-vdW": -2.27, "spread": "0.46 eV (17%)"}, "vibrations": "estimated", "desorption": {"log10_prefactor_per_second_at_250_C": 18.3, "log10_rate_constant_per_second": {"r²SCAN+rVV10": [-13.4, -7.4, -3.3], "rev-vdW-DF2": [-8.4, -3.3, 0.2], "optB88-vdW": [-8.0, -2.9, 0.5], "spread": [5.4, 4.5, 3.8]}}}, "fastest_reaction_by_r²SCAN+rVV10_at_250_C": {"equation": "HfCl₄ → HfCl₃* + Cl*", "doubts": ["Some of these results are doubtful; see the notes after them."], "sort": "scission of its Hf–Cl bond", "lengths_at_its_top_Å": {"Hf–Cl, parting": 3.48}, "reaction_energy_eV": {"r²SCAN+rVV10": -2.27, "rev-vdW-DF2": -1.83, "optB88-vdW": -1.7, "spread": "0.57 eV (25%)"}, "vibrations": "from the clean face and estimated", "log10_prefactor_per_second_at_250_C": 13.1, "notes_on_the_results": {"doubts": ["By r²SCAN+rVV10 at 250 °C its product mostly falls back, so its rate rests on the assumed further step, and would be higher if that is quicker, as when its parts move apart on the metal or one of them desorbs."]}}}, "Si₃N₄": {"note": "These take the layer as given, though r²SCAN+rVV10 doesn't show it to stay at 150 or 350 °C.", "cell": "1.16 nm², with 118 atoms in the slab and its layer, 1×1 k-points and a cutoff of 540 eV", "whole_molecule": {"held_by": "bonding of its Hf to the face's N and hydrogen bonding of its Cl to the face's H", "shortest_distances_Å": {"its Cl to the face's H": 2.15, "its Hf to the face's N": 2.32}, "height_of_its_Hf_above_the_undisturbed_layer's_highest_heavy_atom_Å": -2.3, "bader_charge_of_the_bound_molecule_e": -0.15, "binding_energy_eV": {"r²SCAN+rVV10": -2.0, "rev-vdW-DF2": -1.77, "optB88-vdW": -2.0, "HSE06-D3(BJ)": -2.24, "ωB97M-V": -2.14, "spread": "0.47 eV (24%)"}, "vibrations": "estimated", "desorption": {"log10_prefactor_per_second_at_250_C": 18.8, "log10_rate_constant_per_second": {"r²SCAN+rVV10": [-5.1, -0.5, 2.6], "rev-vdW-DF2": [-2.3, 1.8, 4.5], "optB88-vdW": [-5.0, -0.4, 2.6], "HSE06-D3(BJ)": [-7.9, -2.8, 0.6], "ωB97M-V": [-6.8, -1.9, 1.4], "spread": [5.6, 4.6, 3.9]}}}, "fastest_reaction_by_r²SCAN+rVV10_at_250_C": {"equation": "N–H* + HfCl₄ → N–HfCl₃* + HCl", "sort": "exchange of its Cl with the face's N–H", "lengths_at_its_top_Å": {"N–H, parting": 1.04, "Hf–Cl, parting": 3.32, "Hf–N, forming": 2.34}, "reaction_energy_with_the_by_product_in_the_gas_eV": {"r²SCAN+rVV10": -0.81, "rev-vdW-DF2": -0.63, "optB88-vdW": -0.8, "HSE06-D3(BJ)": -1.04, "ωB97M-V": -1.05, "spread": "0.42 eV (52%)"}, "vibrations": "from the clean face and estimated", "log10_prefactor_per_second_at_250_C": 13.1, "notes_on_the_results": {"doubts": ["In the learned potential its products didn't keep the equation's bonds while they lay together on the surface, so only their energy apart is given."]}}, "other_reactions": [{"equation": "[C₆H₅O]* + HfCl₄ → Cl* + [C₆H₅O]HfCl₃, where the inhibitor's group is in square brackets", "doubts": ["Some of these results are doubtful; see the notes after them."], "r²SCAN+rVV10": {"reaction_energy_with_the_by_product_in_the_gas_eV": 0.32}, "notes_on_the_results": {"doubts": ["Its saddle wasn't followed down to the reactants and the products."]}}]}}, "comparison": {"about": "These are calculated steps on ideal slabs, and no forecast of whether or where a film grows, even where the methods agree. A rule that we built on such steps called 22 of 50 published cases of selective deposition rightly (44%), where always saying “no selectivity” gets 25. What follows comes from the same states as the rates above. The precursor's uptake is how often an empty site gains it for at least a second. Where the bound molecule stays that long, every collision is assumed to count, less any that a calculated saddle before that state turns back. Otherwise it's the collisions times the chance of its likeliest reaction that leaves its central atom there. It has a range where a product can fall back or carry that atom off, or where the whole molecule, if it ignored its neighbours, would fill most sites but leaves within a second, as the further step that uses that state up takes a second or no time. Where r²SCAN+rVV10 has a by-product leave within that second, its calculated exit is the further step, and gives no range. By our own criterion the inhibitor stays where a lone molecule takes the layer's form within 100 s at 100 Pa, and then can't return to the gas within a second. A form that loses an H to a metal, or an acidic one to a bare metallic nitride's N or a metal's adsorbed O (whose hop to the metal is assumed), stays instead unless it's over 0.2 eV uphill in free energy, with that H adsorbed or gone as H₂ at 0.1 Pa, and always where we lack the H's energy. The layer is then taken to be complete, unless heat removes one of its molecules, or takes one over the top of a scission on a metal (other than a β hydrogen's), within a second, which may only thin it, and the precursor then has no rate. Nor has it where a form that wouldn't last crosses such a top, or loses one of two fragments other than H, sooner than it returns to the gas. Otherwise, where no form stays the surface is taken to be clean, though a few molecules may still break there, and where only another form does, whose layer wasn't calculated, the precursor has no rate. A layer is full by our own cut-off on what a further molecule gains, and a missing molecule's site is as it was before the inhibitor came. Further bonds, cross-links and reactions of a molecule's leftover ligands are left out, and only a few sorts of loss were searched. A form that has given off a by-product is assumed not to return, though on a hydroxylated oxide it might, by taking a neighbouring OH's proton.", "the_inhibitor's_fate": {"W(110)": {"note": "These leave out its decomposition, which has no calculated rate.", "r²SCAN+rVV10": ["stays unless it decomposes", "stays unless it decomposes", "stays unless it decomposes"], "rev-vdW-DF2": ["stays unless it decomposes", "stays unless it decomposes", "stays unless it decomposes"], "optB88-vdW": ["stays unless it decomposes", "stays unless it decomposes", "stays unless it decomposes"]}, "Si₃N₄": {"note": "These leave out its decomposition, which has no calculated rate.", "r²SCAN+rVV10": ["doesn't stay by the paths that were found", "stays", "stays in another form"], "rev-vdW-DF2": ["doesn't stay by the paths that were found", "stays", "stays in another form"], "optB88-vdW": ["stays", "stays", "stays in another form"], "HSE06-D3(BJ)": ["doesn't stay by the paths that were found", "stays", "stays in another form"], "ωB97M-V": ["doesn't stay by the paths that were found", "reacts too slowly to stay", "stays"]}}, "log10_of_the_precursor's_uptake_on_W(110)_over_that_on_Si₃N₄": {"without the inhibitor": {"r²SCAN+rVV10": [0.0, 0.0, 0.0], "rev-vdW-DF2": [0.0, 0.0, 0.0], "optB88-vdW": [0.0, 0.0, 0.0], "spread": [0.0, 0.0, 0.0]}}, "at_250_C": {"the inhibitor": "By r²SCAN+rVV10, on W(110) the inhibitor stays unless it decomposes, and on Si₃N₄ it stays. On W(110) one more molecule would still lower the free energy, by about 0.5 eV, so a real layer may be denser, and may block better. On W(110) no rate is given for the layer's loss by heat or H₂O. On Si₃N₄ no rate is given for the layer's loss by heat or H₂O. By ωB97M-V, on Si₃N₄ it reacts too slowly to stay.", "without the inhibitor": "By r²SCAN+rVV10, on W(110) the precursor binds by 3.1 eV and stays, and is assumed to be taken up at every collision, which is an upper limit, as any barrier on its way in is left out. On Si₃N₄ the precursor binds by 2.1 eV and stays, and is assumed to be taken up at every collision, which is an upper limit, as any barrier on its way in is left out. Its calculated uptake is within tenfold on the two by all 3 methods. It's over 1 s⁻¹ on both by all 3 methods."}}}